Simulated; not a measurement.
{"formula": "YCuO2", "space_group": "R-3m", "property": "refractive index and optical absorption", "method": {"name": "r²SCAN by independent particles, moved to HSE06's gap, without excitons, local fields, phonons or spin–orbit coupling", "program": "dft", "known_error": "In our tests on 54 crystals with direct gaps over 1.2 eV, it missed the refractive index measured below the gap by 3% on average, while Abbe numbers were about a quarter too high, and absorption near the edge was often only half the measured."}, "notes": ["The onsets share the error of HSE06's gap. In our tests on 80 compounds of Cu or Ag, HSE06 missed the measured gap by 0.35 eV on average, and was usually too narrow.", "Coordinates of k are in the reciprocal axes of the conventional cell.", "The remaining notes are on the crystal's structure and ground state.", "r²SCAN binds monovalent Cu in oxides too weakly against divalent Cu and the metal, by about 0.1 eV for each Cu atom in our test against measurement. So it makes Cu₂O unstable against CuO and Cu, though the real one is stable.", "r²SCAN puts Cu's and Ag's filled d levels too high, so such a compound's gap is typically 0.8 to 1.5 eV too narrow, and can close."], "structure": {"cell": {"a": 3.533, "c": 17.001}, "sites": [["Y", "3a", 0, 0, 0], ["Cu", "3b", 0, 0, 0.5], ["O", "6c", 0, 0, 0.3936]], "relaxed_in": "r²SCAN", "starting_structure": "a calculated one from the Materials Project"}, "values": {"refractive_index_at_long_wavelengths": 2.05, "electronic_permittivity": 4.21, "refractive_index_at_589_nm": 2.13, "refractive_index_at_589_nm_by_polarisation": {"across c": 2.19, "along c": 2.01}, "birefringence_at_long_wavelengths": 0.143, "birefringence_at_589_nm": 0.183, "abbe_number": 17, "onset_of_direct_absorption_at_1_per_μm_eV": 4.01, "onset_above_band_gap_eV": 0.1, "onset_of_direct_absorption_at_10_per_μm_eV": 4.09, "direct_absorption_at_589_nm_per_μm": 0, "efficiency_of_an_ideal_solar_cell_0.5_μm_thick_by_direct_absorption_percent": 0.0}, "ground_state": {"method": "r²SCAN", "program": "dft", "energy_above_hull_meV_per_atom": 21, "magnetic_order": "none"}, "notes_on_the_results": {"notes": ["Every transition is moved up by 1.06 eV, which makes the least direct gap 4.01 eV, as in HSE06. The band gap in HSE06 is 3.92 eV, and without phonons nothing is absorbed between the two.", "The transition across r²SCAN's least direct gap, at the zone-boundary point k = (0.5, 0, 0.5), is allowed: its Kane energy 2|p|²/m is 2.5 eV, as a mean over polarisations (3.4 across c and 0.66 along c).", "The polarisations' onsets lie close together: their spread, from where one reaches 1 per μm to where all do, is 0.01 eV.", "Up to 11 eV, the mean ε₂, smoothed, has peaks of 8.5 at 5.0 eV, 2.5 at 6.1 eV, 4.2 at 7.6 eV and 3.9 at 9.1 eV."]}, "run_times": {"this_property": ["HSE06 single point with band energies, 2 runs (4 atoms, 196 k-points): 40 s (bands at 1 k-point) and 44 s (bands at 3 k-points) on 16 vCPUs (Intel Xeon).", "r²SCAN single point with independent-particle optics, 2 runs (4 atoms, 256 k-points): 4 s (1 k-point for the optics, 13 empty bands) and 31 s (19 empty bands) on 4 vCPUs (Intel Xeon).", "Together these used 25 vCPU-minutes."]}}